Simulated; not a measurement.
{"formula": "SrZn2O3", "space_group": "Immm", "property": "elastic stiffness", "method": {"name": "r²SCAN, from the stresses under strains of about 1% with the atoms relaxed, at 0 K", "program": "dft", "known_error": "In our tests of r²SCAN on semiconductors and insulators without moments, the bulk modulus was typically 6% from the measured one (167 crystals), and the shear modulus 4%, mostly too high (57)."}, "notes": ["The constants are the independent ones, in Voigt's notation, with x along a and y in the plane of a and b.", "The first three moduli are a polycrystal's, as Hill's means of Reuss's and Voigt's bounds, and they give the sound speeds and the Debye temperature. The hydrostatic bulk modulus is a single crystal's, in the limit of zero pressure. The minimum conductivity is Cahill's estimate of what vibrations alone would carry in the same solid fully disordered, at high temperature, and isn't the crystal's.", "An elastically stable crystal can still have unstable vibrations.", "The remaining notes are on the crystal's structure and ground state.", "The gap of an oxide of Zn, Cd, In or tetravalent Sn in r²SCAN is often half the real one."], "values": {"bulk_modulus_GPa": 134, "shear_modulus_GPa": 60.6, "young_modulus_GPa": 158, "poisson_ratio": 0.3, "elastically_stable": true, "elastic_constants_GPa": {"C11": 193, "C12": 85.4, "C13": 75.1, "C22": 200, "C23": 126, "C33": 259, "C44": 86.3, "C55": 42.0, "C66": 65.0}, "density_g_per_cm3": 5.99, "hydrostatic_bulk_modulus_GPa": 132, "bulk_modulus_bounds_GPa": [132, 136], "shear_modulus_bounds_GPa": [58.2, 63.1], "universal_anisotropy_index": 0.45, "bulk_over_shear_modulus": 2.21, "young_moduli_along_x_y_z_GPa": [154, 125, 177], "linear_compressibilities_along_x_y_z_per_TPa": [3.43, 2.49, 1.66], "longitudinal_sound_speed_km_per_s": 5.99, "transverse_sound_speed_km_per_s": 3.18, "mean_sound_speed_km_per_s": 3.55, "debye_temperature_K": 458, "minimum_lattice_thermal_conductivity_W_per_m_K": 1.3}, "structure": {"cell": {"a": 3.322, "b": 4.261, "c": 10.433}, "sites": [["Sr", "2a", 0, 0, 0], ["Zn", "4i", 0, 0, 0.3119], ["O", "2c", 0.5, 0.5, 0], ["O", "4j", 0.5, 0, 0.1986]], "relaxed_in": "r²SCAN", "starting_structure": "a calculated one from the Open Quantum Materials Database"}, "ground_state": {"method": "r²SCAN", "program": "dft", "energy_above_hull_meV_per_atom": 33, "magnetic_order": "none"}, "notes_on_the_results": {"notes": ["The remaining notes are on the crystal's structure and ground state.", "The crystal's relaxation began in space group Pmmn with 12 atoms in the primitive cell, and ended within 0.03 Å of the higher symmetry of space group Immm."]}, "run_times": {"this_property": ["r²SCAN relaxation in a fixed cell for the elastic constants, 6 runs (6 atoms, 240 k-points): from 11 s to 13 s (both of those: 4 steps) on 4 vCPUs (AMD EPYC), summing to 73 s."]}}